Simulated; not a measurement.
{"material": "amorphous SiO₂/largely crystalline HfO₂ with an oxide layer of 75% Mo and 25% In", "family": "dipole layers between amorphous silica and largely crystalline hafnia", "design": {"dopant": "Mo", "codopant": "In", "share": 25}, "added_cations_1e14_per_cm2": {"In": 1.81, "Mo": 5.44}, "method": "Learned potentials made this structure. NEP89 quenched the two films, and PET-MAD relaxed them, and then, with every mass set to 25 u, melted the middle of the stack at 5000 K, held it at 3200 K for 4.5 ps, cooled it to 1400 K in 9 ps and then to 100 K, and relaxed it. r²SCAN at 500 eV (PAW, Γ point, dipole correction) then relaxed it for up to 12 steps, towards 0.12 eV/Å. Atoms tagged 0 stayed where the potentials put them, and those tagged 2 moved as one body. The undoped stacks' and crystalline oxides' values were calculated beforehand in the DFT code, with the same PAW files. A threshold shift is the vacuum step of a blank, which is the same stack with a layer of HfO₂, less this stack's.", "check_against_measurements": "This method missed its check: for six elements, differences between mean shifts were 0.32 V off, where 0.25 was allowed and predicting no change gives 0.44. That supports a large change's direction, and not its size. The other quantities are unchecked. No measured shift was compared for In. No measured shift was compared for Mo.", "limits": "There is no silicon channel, gate metal or fixed charge, and the layer was put at the interface by hand. The potentials have no explicit long-range electrostatics. PET-MAD's energies favour large dipoles more than r²SCAN's do, so it probably exaggerates differences between layers. The slab's free faces can set its gap. The melt's height is fixed by an assumed volume for each oxide, which the added thickness mostly repeats.", "note": "This is one small glass. Its step scatters from glass to glass by 0.6 to 1.2 V, depending on the layer, so only the mean of many is a prediction. A state's shares are as the DFT code divides it among the atoms, and another division would give other shares.", "zero_of_the_shifts": "The blank only adds HfO₂ to HfO₂, which should shift nothing, yet its vacuum step lies 0.26 ± 0.05 V from that of the stack with no layer, for an unknown cause. So the zero of these shifts is unsure by about that much, and those from the blank were mostly more negative than the measured ones.", "threshold_shift_of_all_cells_V": {"mean": -0.289, "standard_error": 0.073, "cells": 125, "mean_from_the_stack_with_no_layer": -0.028}, "r2SCAN": {"vacuum_step_hafnia_less_silica_eV": -1.804, "slab_gap_eV": 1.171, "highest_filled_state_shares": {"O": 0.92, "Si": 0.07, "Hf": 0.0, "In": 0.0, "Mo": 0.0}, "lowest_empty_state_shares": {"O": 0.38, "Si": 0.03, "Hf": 0.0, "In": 0.0, "Mo": 0.59}, "threshold_shift_V": -0.12, "largest_force_left_eV_per_angstrom": 0.756, "dopants": {"In": {"effective_coordination_number": 4.63, "oxygen_bond_angstrom": 2.123, "share_of_its_oxygens_on_Si": 0.1, "share_of_its_oxygens_on_Hf": 0.4}, "Mo": {"effective_coordination_number": 3.8, "oxygen_bond_angstrom": 1.768, "share_of_its_oxygens_on_Si": 0.21, "share_of_its_oxygens_on_Hf": 0.33}}, "Si_O_Si_bridges": 43, "oxygens_on_one_Si": 10, "O_O_bonds": 0}, "structure_from_the_learned_potentials": {"cell_angstrom": [10.5, 10.5, 30.0], "elements": "O O O O O Si O Si O O O O Si O Si O Si O Si O O O O Si O Si Si Si O Si O O O Si O Si Si O Si Si O O Si O O Si O Si O O O O O O O Si Si O O O O Si O O O O O O Si O O Si O O O O Hf O Hf Hf Hf Hf O O O O O O O Hf O O O O O O Hf O Hf Hf O O O O O O Hf O O O O Hf O Hf O O O Hf O Hf O O O O Hf O O O O O Hf Hf Hf O O Hf Hf O O Hf O Hf Hf Hf O In O Mo In O O O O O O Mo O Mo O Mo O Mo O O O Mo O O O O O O O", "tags": "11101000101010011001111111101001000111111101001000110011101000000100001011211122222121222121112122121111212211212121222222112212221211111211211211111111111111111111111111111", "positions_angstrom": [[6.57, 0.096, 11.979], [2.677, 7.574, 9.612], [5.757, 4.422, 11.594], [7.817, 4.798, 7.844], [10.401, 3.851, 12.003], [1.522, 1.25, 6.093], [5.402, 3.393, 7.587], [4.64, 0.647, 6.224], [5.976, 4.832, 14.166], [2.52, 8.545, 5.273], [4.101, 4.575, 9.626], [1.077, 5.396, 6.574], [4.447, 0.37, 9.326], [9.558, 6.74, 7.805], [8.636, 4.002, 6.688], [9.544, 0.939, 9.18], [2.287, 6.681, 10.865], [3.071, 0.876, 5.979], [10.462, 2.067, 8.446], [4.142, 9.26, 12.22], [1.413, 7.743, 11.797], [7.685, 6.742, 9.744], [4.465, 1.852, 13.572], [0.256, 4.278, 10.474], [9.205, 9.466, 7.356], [10.48, 8.612, 11.41], [5.561, 9.326, 11.485], [1.106, 8.886, 5.99], [7.713, 5.901, 12.364], [4.436, 5.568, 5.592], [0.708, 10.421, 5.53], [0.635, 2.956, 9.641], [4.964, 9.688, 5.591], [10.241, 6.297, 6.386], [1.336, 2.779, 5.488], [6.798, 4.667, 12.819], [4.218, 4.658, 11.218], [7.002, 1.891, 9.813], [3.684, 1.927, 12.051], [9.446, 9.766, 8.828], [3.592, 6.109, 11.647], [9.453, 4.946, 9.842], [2.011, 4.146, 6.12], [0.035, 9.03, 9.852], [1.316, 8.785, 7.617], [4.153, 4.334, 8.072], [7.413, 1.337, 14.987], [5.995, 3.208, 6.063], [0.04, 7.7, 5.608], [4.352, 5.691, 7.213], [1.399, 5.406, 10.478], [9.156, 7.796, 11.726], [7.597, 3.036, 5.957], [9.241, 5.176, 5.718], [2.953, 10.211, 9.224], [9.347, 2.866, 12.682], [7.743, 7.122, 11.323], [9.753, 3.099, 7.429], [6.436, 8.002, 11.678], [5.626, 4.54, 5.198], [3.855, 8.33, 7.512], [4.02, 8.399, 5.882], [4.667, 7.1, 5.146], [5.421, 1.825, 5.459], [1.115, 1.322, 7.638], [5.397, 9.687, 9.911], [2.792, 3.655, 7.473], [5.012, 0.698, 7.808], [2.661, 8.774, 8.534], [3.067, 4.83, 5.078], [3.324, 3.493, 11.888], [8.626, 5.834, 8.774], [5.282, 2.628, 16.661], [5.161, 2.982, 19.765], [2.285, 2.083, 24.921], [2.865, 1.359, 16.221], [4.175, 9.769, 20.762], [5.948, 8.448, 20.799], [7.535, 8.481, 24.494], [2.283, 5.894, 23.398], [0.534, 8.482, 24.496], [0.535, 3.23, 24.496], [7.535, 7.008, 23.106], [7.569, 2.851, 18.365], [0.534, 9.732, 22.912], [9.564, 5.742, 21.299], [0.535, 1.759, 23.106], [5.786, 7.336, 24.92], [0.535, 4.482, 22.913], [5.575, 6.795, 19.621], [9.282, 9.775, 24.867], [2.299, 5.753, 21.231], [2.266, 10.401, 21.169], [8.936, 8.524, 20.355], [9.284, 2.083, 24.92], [0.67, 3.431, 17.551], [4.035, 8.481, 24.497], [7.534, 1.758, 23.106], [5.822, 1.644, 18.525], [5.784, 5.894, 23.398], [3.989, 5.515, 19.186], [2.314, 3.169, 20.692], [0.606, 5.446, 19.271], [2.341, 9.436, 14.726], [2.284, 7.334, 24.922], [0.488, 0.424, 19.046], [5.783, 0.645, 23.395], [9.284, 7.334, 24.921], [7.428, 0.476, 19.201], [7.511, 6.015, 19.339], [4.032, 4.48, 22.915], [0.406, 9.708, 20.741], [7.534, 9.732, 22.91], [2.309, 6.687, 19.386], [4.032, 9.731, 22.913], [8.361, 9.176, 16.626], [2.282, 9.776, 24.87], [2.284, 0.646, 23.396], [0.535, 7.009, 23.107], [9.284, 0.646, 23.395], [5.784, 2.085, 24.921], [5.784, 4.526, 24.872], [6.231, 8.18, 18.16], [9.727, 3.036, 20.165], [7.534, 3.23, 24.496], [4.035, 1.758, 23.107], [0.425, 4.885, 15.332], [4.034, 7.007, 23.11], [7.532, 4.481, 22.913], [2.281, 4.525, 24.873], [7.535, 4.75, 17.726], [9.285, 5.895, 23.397], [7.436, 9.771, 20.85], [9.283, 0.466, 21.132], [4.103, 0.45, 19.04], [9.192, 1.561, 19.092], [4.03, 4.224, 20.786], [9.284, 4.524, 24.869], [3.728, 8.061, 19.768], [2.257, 9.674, 12.797], [5.785, 9.776, 24.869], [0.644, 4.19, 20.873], [9.434, 6.704, 19.658], [4.034, 3.23, 24.497], [5.511, 5.699, 21.272], [2.301, 0.399, 18.032], [7.854, 3.426, 12.924], [6.663, 9.071, 16.692], [5.166, 6.194, 15.388], [9.92, 2.332, 14.118], [5.75, 0.467, 21.284], [0.79, 7.99, 19.811], [3.348, 3.907, 15.233], [9.107, 1.529, 11.768], [4.342, 1.462, 10.592], [2.06, 7.986, 15.843], [2.294, 8.906, 17.398], [0.508, 5.056, 17.006], [8.226, 3.869, 15.937], [4.064, 2.386, 15.378], [3.257, 6.869, 15.079], [8.741, 2.214, 15.551], [8.106, 9.688, 9.91], [9.41, 1.388, 16.969], [0.289, 9.803, 12.418], [7.789, 0.76, 10.762], [5.88, 0.162, 16.899], [6.01, 8.115, 15.301], [5.896, 5.591, 17.191], [0.458, 7.609, 15.48], [9.321, 5.804, 17.553], [2.376, 1.052, 12.338], [1.933, 6.28, 17.308]]}, "structure_after_r2SCAN": {"cell_angstrom": [10.5, 10.5, 30.0], "elements": "O O O O O Si O Si O O O O Si O Si O Si O Si O O O O Si O Si Si Si O Si O O O Si O Si Si O Si Si O O Si O O Si O Si O O O O O O O Si Si O O O O Si O O O O O O Si O O Si O O O O Hf O Hf Hf Hf Hf O O O O O O O Hf O O O O O O Hf O Hf Hf O O O O O O Hf O O O O Hf O Hf O O O Hf O Hf O O O O Hf O O O O O Hf Hf Hf O O Hf Hf O O Hf O Hf Hf Hf O In O Mo In O O O O O O Mo O Mo O Mo O Mo O O O Mo O O O O O O O", "tags": "11101000101010011001111111101001000111111101001000110011101000000100001011211122222121222121112122121111212211212121222222112212221211111211211211111111111111111111111111111", "positions_angstrom": [[6.557, 0.102, 11.996], [2.694, 7.583, 9.617], [5.698, 4.364, 11.684], [7.817, 4.798, 7.844], [10.41, 3.862, 11.954], [1.522, 1.25, 6.093], [5.402, 3.393, 7.587], [4.64, 0.647, 6.224], [6.048, 4.767, 14.256], [2.52, 8.545, 5.273], [4.125, 4.586, 9.622], [1.077, 5.396, 6.574], [4.436, 0.374, 9.306], [9.558, 6.74, 7.805], [8.636, 4.002, 6.688], [9.533, 0.95, 9.174], [2.288, 6.694, 10.866], [3.071, 0.876, 5.979], [10.462, 2.067, 8.446], [4.127, 9.287, 12.203], [1.413, 7.758, 11.784], [7.666, 6.713, 9.745], [4.25, 1.786, 13.493], [0.275, 4.291, 10.437], [9.224, 9.479, 7.362], [10.448, 8.588, 11.428], [5.556, 9.341, 11.49], [1.106, 8.886, 5.99], [7.649, 5.881, 12.366], [4.436, 5.568, 5.592], [0.708, 10.421, 5.53], [0.662, 2.966, 9.616], [4.964, 9.688, 5.591], [10.241, 6.297, 6.386], [1.336, 2.779, 5.488], [6.796, 4.624, 12.859], [4.2, 4.65, 11.211], [6.996, 1.925, 9.833], [3.568, 1.932, 11.936], [9.43, 9.78, 8.835], [3.591, 6.106, 11.65], [9.464, 4.95, 9.823], [2.011, 4.146, 6.12], [0.009, 9.039, 9.875], [1.316, 8.785, 7.617], [4.153, 4.334, 8.072], [7.828, 1.026, 14.938], [5.995, 3.208, 6.063], [0.04, 7.7, 5.608], [4.352, 5.691, 7.213], [1.41, 5.423, 10.447], [9.139, 7.74, 11.706], [7.597, 3.036, 5.957], [9.241, 5.176, 5.718], [2.945, 10.212, 9.221], [9.37, 2.853, 12.606], [7.71, 7.094, 11.322], [9.753, 3.099, 7.429], [6.421, 8.007, 11.657], [5.626, 4.54, 5.198], [3.855, 8.33, 7.512], [4.02, 8.399, 5.882], [4.667, 7.1, 5.146], [5.421, 1.825, 5.459], [1.115, 1.322, 7.638], [5.396, 9.724, 9.92], [2.792, 3.655, 7.473], [5.012, 0.698, 7.808], [2.661, 8.774, 8.534], [3.067, 4.83, 5.078], [3.243, 3.509, 11.843], [8.626, 5.834, 8.774], [5.309, 2.464, 16.339], [4.917, 2.466, 19.321], [1.955, 1.349, 24.458], [2.751, 1.542, 16.326], [3.865, 9.095, 20.311], [5.556, 7.733, 20.48], [7.205, 7.746, 24.031], [1.953, 5.16, 22.936], [0.204, 7.748, 24.034], [0.205, 2.496, 24.033], [7.205, 6.273, 22.643], [7.368, 2.33, 17.936], [0.204, 8.998, 22.449], [9.283, 5.029, 20.846], [0.205, 1.025, 22.643], [5.456, 6.602, 24.457], [0.205, 3.748, 22.45], [5.253, 6.173, 19.156], [8.952, 9.04, 24.404], [1.986, 4.949, 20.773], [1.961, 9.791, 20.728], [8.694, 7.871, 20.032], [8.953, 1.349, 24.457], [0.534, 3.476, 16.365], [3.705, 7.746, 24.034], [7.203, 1.024, 22.643], [5.626, 1.122, 18.118], [5.454, 5.16, 22.935], [3.609, 4.879, 18.721], [1.949, 2.417, 19.675], [0.28, 4.796, 18.771], [2.397, 9.742, 14.663], [1.954, 6.6, 24.459], [0.153, -0.06, 18.873], [5.453, -0.089, 22.932], [8.954, 6.6, 24.458], [7.126, -0.083, 18.793], [7.228, 5.369, 19.011], [3.702, 3.746, 22.452], [0.054, 9.062, 20.348], [7.204, 8.997, 22.447], [1.972, 6.057, 18.913], [3.702, 8.996, 22.45], [8.165, 9.069, 16.304], [1.952, 9.041, 24.407], [1.954, -0.089, 22.934], [0.205, 6.274, 22.644], [8.954, -0.088, 22.932], [5.454, 1.35, 24.458], [5.454, 3.792, 24.409], [6.271, 7.876, 18.101], [9.344, 2.457, 19.903], [7.204, 2.496, 24.034], [3.704, 1.024, 22.644], [-0.202, 5.478, 14.664], [3.704, 6.273, 22.647], [7.202, 3.747, 22.45], [1.951, 3.791, 24.41], [7.17, 4.287, 17.318], [8.954, 5.161, 22.934], [7.064, 9.054, 20.361], [8.877, -0.21, 20.739], [3.941, -0.034, 18.759], [8.889, 1.002, 18.813], [3.696, 3.602, 20.289], [8.954, 3.79, 24.406], [3.437, 7.428, 19.199], [2.228, 9.723, 12.733], [5.455, 9.042, 24.406], [0.354, 3.56, 20.364], [9.15, 6.094, 19.28], [3.704, 2.496, 24.034], [5.15, 5.029, 20.765], [2.028, 0.686, 18.299], [7.876, 3.392, 12.878], [6.522, 8.753, 16.547], [4.776, 5.957, 15.233], [10.078, 2.26, 13.953], [5.456, -0.234, 20.85], [0.525, 7.323, 19.515], [3.385, 4.007, 15.12], [9.112, 1.518, 11.699], [4.322, 1.502, 10.533], [1.915, 8.318, 15.736], [1.97, 9.149, 17.297], [0.046, 5.136, 16.302], [8.214, 3.643, 15.69], [3.905, 2.373, 15.276], [3.083, 7.073, 15.074], [9.038, 2.057, 15.475], [8.07, 9.697, 9.879], [9.726, 1.237, 16.891], [0.23, 9.766, 12.455], [7.761, 0.759, 10.752], [5.562, -0.21, 16.485], [5.931, 7.754, 15.223], [5.559, 5.366, 17.057], [0.326, 8.112, 15.219], [8.902, 5.571, 17.178], [2.25, 1.051, 12.098], [1.385, 6.302, 16.911]]}, "run_times": ["melt and quench of 2 cells with the learned potential PET-MAD, 64 runs (173 atoms): 3,303 to 6,552 s each on 4 vCPUs (AMD EPYC).", "r²SCAN relaxation, 128 runs (173 atoms): 122 to 1,024 s each on 16 vCPUs (AMD EPYC, Intel Xeon).", "HSE06 single point, 3 runs (173 atoms): 577 to 1,211 s each on 16 vCPUs (AMD EPYC, Intel Xeon)."]}